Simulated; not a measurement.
{"formula": "MoS2", "space_group": "P6_3/mmc", "property": "band gap's change with temperature", "method": {"name": "the non-adiabatic theory of Allen, Heine and Cardona, with r²SCAN's electrons and harmonic phonons from displaced atoms in a supercell", "program": "VASP 6.6.1, with our DFT code for the Born charges, the electronic permittivity and the expansion's effect on the gap; UPET 0.3.1 for the learned potentials; phonopy 4.13.0 to test the phonons; and our own scripts for the force constants, the longest polar waves, Fröhlich's estimate and the expansion", "known_error": "In our tests on tetrahedral group IV, III–V and II–VI semiconductors, 12 slopes near 300 K were typically 12% off measurement, mostly too gentle, and 15 zero-point shifts 40% off (most against the values in Miglio et al., arXiv:2011.12765), mostly too large in size, but other crystals may err far more: in LiH the method missed nearly all of the gap's measured fall from 0 to 300 K."}, "notes": ["Each shift, and each change of the cell, is from the static crystal, whose atoms are at rest. A band edge's shift is positive upward in energy. The edges' wave vectors are the ground state's, and a real or warm crystal may order its valleys otherwise. Excitons, spin–orbit coupling and the phonons' anharmonicity are left out.", "The thermal expansion is by the quasi-harmonic approximation to first order, in the learned potential PET-MAD, on a structure that the potential relaxed and DFT didn't. Its strains are put on the cell that is given, and DFT gives their effect on the gap.", "That expansion may be far off, as the learned potential that gives it has no dispersion, which layers, chains and molecules need.", "The phonons were calculated in one supercell, of 54 atoms and with one wave vector for its electrons, and interpolated to a mesh of 30×30×8, with a correction for longer polar waves.", "The vibrations are calculated without rVV10, in the cell that was relaxed with it.", "In our tests on layered HfS₂ and MoSe₂, the gap's fall from 0 to 300 K at a fixed lattice was a fifth and a half of the measured one (PMC9502516 and PMC8978178), and the expansion made both misses larger.", "Fröhlich's binding, αħω, is what the field of the polar phonons alone would give a carrier at its band edge, and is only for comparison. Its mass is the square of the mean of √m over directions and over the edge's bands, a polar phonon's energy from the edge."], "caution": "Some of these results are doubtful; see the notes after them.", "values": {"slope_at_300_K_meV_per_K": null, "zero_point_shift_meV": null, "shift_at_300_K_meV": null, "change_from_0_to_300_K_meV": null, "band_gap_at_300_K_in_r²SCAN+rVV10_eV": null, "by_vibrations_at_a_fixed_lattice": {"slope_at_300_K_meV_per_K": -0.18, "zero_point_shift_meV": -37, "shift_at_300_K_meV": -70}, "valence_edge_at_a_fixed_lattice": {"at": "Γ", "slope_at_300_K_meV_per_K": 0.0, "zero_point_shift_meV": 2, "shift_at_300_K_meV": 2}, "conduction_edge_at_a_fixed_lattice": {"at": "K", "slope_at_300_K_meV_per_K": -0.18, "zero_point_shift_meV": -35, "shift_at_300_K_meV": -68}, "frohlich_coupling": {"hole": 0.0086, "electron": 0.0098}, "frohlich_binding_meV": {"hole": 0.4, "electron": 0.5}, "frohlich_mass_m_e": {"hole": 0.77, "electron": 1.0}, "mean_electronic_permittivity": 11.7, "mean_static_permittivity": 11.8, "mean_polar_phonon_meV": 49, "mean_phonon_meV": 37, "rms_displacement_along_one_axis_pm": {"S": {"0 K": 4.5, "300 K": 7.6}, "Mo": {"0 K": 3.2, "300 K": 6.6}}}, "measured": ["Measured: electronic permittivity 6.25 (2H, single crystal, along c, 298 K, infrared reflectance).", "Measured: electronic permittivity 15.2 (2H, in the basal plane, infrared reflectivity).", "Measured: static permittivity 15.4 (2H, in the basal plane, infrared reflectivity).", "Measured: static permittivity 6.28 (2H, single crystal, along c, 298 K, derived from single-oscillator fit, infrared reflectance)."], "structure": {"cell": {"a": 3.176, "c": 12.514}, "sites": [["Mo", "2b", 0, 0, 0.25], ["S", "4f", "1/3", "2/3", 0.1258]], "relaxed_in": "r²SCAN+rVV10", "starting_structure": "a calculated one from the Materials Project"}, "ground_state": {"method": "r²SCAN+rVV10", "program": "our DFT code", "energy_above_hull_meV_per_atom": 5, "band_gap_eV": 1.04, "magnetic_order": "none"}, "notes_on_the_results": {"notes": ["The crystal distorts, or has imaginary modes at rest or under a slight strain, in the learned potential PET-OMAD, which relaxes the structure in place of DFT.", "The expansion changes the volume by +0.25% at 0 K and +0.69% at 300 K, by which temperature it has changed a by +0.21% and c by +0.26%.", "That would move the gap by −21 meV at 0 K and −28 meV at 300 K, with a slope of −0.060 meV/K.", "With that expansion the gap's shifts at 0 and 300 K would be −58 and −98 meV, with a slope of −0.239 meV/K. Those totals are too unsure to be among the values, and the shifts at a fixed lattice aren't those of a real crystal.", "Halving that mesh moves the shifts at 0 and 300 K by 0 and 2 meV, and the slope by 0.01 meV/K.", "Another valley lies close to the conduction edge, and may shift differently.", "In VASP's runs for the vibrations, the gap between the wave vectors of the ground state's edges is 1.05 eV before any shift.", "The modes that slide and bend the layers are therefore rough, and so is the slope, which they feed.", "The remaining notes are on the crystal's structure and ground state.", "The crystal lies 5 meV per atom above another structure of this formula, a measured one (COD 1531960) in space group P6_3/mmc too but with its atoms arranged differently.", "At its size, the gap in r²SCAN+rVV10 is typically 20 to 40% too narrow, by our tests, and can be under half the real one."]}, "run_times": {"this_property": ["Our DFT code, r²SCAN single point (6 atoms, 243 k-points): 3 s on 4 vCPUs (AMD EPYC).", "Our DFT code, r²SCAN DFPT permittivity and Born charges with their ground state (6 atoms, 243 k-points, 243-point k-mesh for the density and further k-points of its own for the field's response): 10 s on 4 vCPUs (AMD EPYC 9R45).", "The learned potential PET-OMAD, relaxation and elastic constants (6 atoms): 14 s on 4 vCPUs (Intel Xeon).", "The learned potential PET-MAD, relaxation, and quasi-harmonic phonons in supercells (6-atom unit cell): 62 s on 4 vCPUs (Intel Xeon).", "Our DFT code, r²SCAN+rVV10 single point, 4 runs (6 atoms, 432 k-points): 4 to 5 s each on 4 vCPUs (AMD EPYC), summing to 18 s.", "Our DFT code, r²SCAN+rVV10 single point with band energies, 7 runs (6 atoms): from 4 s (98 k-points, bands at 46 k-points) to 6 s (300 k-points, bands at 46 k-points) on 4 vCPUs (AMD EPYC), summing to 32 s."]}}